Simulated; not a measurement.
{"what": "Modifying a surface, as before an etch: added F, on bare Al(110)", "coverage": "4 F atoms in the cell, which is 4.4 per nm², or 1/2 for each (1×1) cell of the unreconstructed face", "series": "The coverage changes, through 1, 2, 4, 6, 8, 12, 16 and 24 in the cell.", "method": "Plane-wave PAW DFT in our DFT code, with a smooth cutoff centred on 570 eV, a shifted 3×4 mesh, a dipole correction, and Gaussian smearing of 0.2 eV, extrapolated to zero. Slabs and gases were relaxed in r²SCAN+rVV10. RPBE and rev-vdW-DF2 are single points on the r²SCAN+rVV10 structures and lattice, and of those only rev-vdW-DF2 has dispersion. The cell keeps the untreated lattice, so a modified layer can be strained. Energies have no zero-point, thermal or spin–orbit terms, and none is a barrier. Each slab's energy had a search for lower electronic states, spin-polarised ones included. Each gas is the lowest of a few shapes, in each functional's own lowest spin, which needn't be the measured ground state.", "starting_surface": "Al₆₄, over 90.0 Å². The slab was cut from the bulk crystal, with 8 atomic layers. The lowest 3 are held at the bulk's places.", "search": "Basin hopping with short anneals, on the learned potentials PET-MAD-XS and PET-MAD-S (1.6), which have no spin, tried 6,329 structures, with the added atoms on the surface, in its bonds and beneath it. From the lowest, 200 more were tried on another learned potential. The lowest structures at a lower coverage (repeated at other sites) and with other added elements were also tried here, first on a learned potential. The surface's own atoms could move, but none was added or lost. A structure didn't count if a molecule had come off, if two like added atoms had bonded, if one lay among the held atoms, or if it stood over 6 Å above the starting top. DFT calculated 20 of them and relaxed 16, with PET-MAD-S choosing the optimiser's steps. DFT ranked them without spin, apart from the few that had a search for lower states. The lowest in this cell needn't be the real surface's form, nor one that it can reach.", "known_errors": "This kind's check against measurements passed for structures, and missed for energies and levels. In r²SCAN+rVV10, 25 bond lengths of adatoms on metals, Si and Ge were off by a mean 1.3% (0.03 Å), and the commonest site was right in all 30 layers, though for I on Ni(100) the lowest structure was a rebuilt one, and not the measured overlayer. It overbound H, O, Cl and I on metals by a mean 12% of the bond to the free atom (0.41 eV in 14 cases, against a mark of 8%), and by 28% in the four with a halogen. On those 14, rev-vdW-DF2 erred by 12% and RPBE by 5%. They take the lowest calculated coverage, which can be below the measured one. In r²SCAN+rVV10, eight changes of a work function, ionisation energy or electron affinity were off by a mean 38% (0.51 eV, against a mark of 25%), and 11 of 12 measured signs were right. The largest error was 87% (2.6 eV), for O on diamond, where the search found a rebuilt layer that the real surface needn't have. Against nine measured enthalpies of reactions among main-group gases, the bare electronic energies were off by a mean 2% (0.16 eV) in r²SCAN+rVV10, 8% in RPBE, 5% in rev-vdW-DF2 and 2% in HSE06. Against four of tungsten's fluorides, which also lack spin–orbit coupling, r²SCAN+rVV10 overbound by a mean 7% (0.9 eV). Removal energies haven't been checked against measurements, and aren't etch rates. They can jump by several eV between coverages, with how well the hole heals. Of about 1,600 whose remaining atoms another calculation also reached, a fifth were over 10% lower with the rest in its lowest known form. RPBE's removal energies can be far below the others'. In one test each on Si, TiN and HfO₂, relaxing the slabs in RPBE at its own volume raised them by 1, 5 and 19% (up to 0.65 eV), which closed under a fifth of that difference. A second search, twice as hard and from another seed, ended over 0.05 eV a cell above or below the first in 3 of 78 plain overlayers, and in 33 of 76 rebuilt layers. Those 33 differed by a median 3% of the mean reaction energy (0.04 eV), and four by over 10%. On the same structures and one k-point, VASP differed from our DFT code by a mean 0.7% in both 173 reaction energies (0.01 eV) and 100 removal energies (0.03 eV). Lower structures can still have been missed. A rebuilt layer's shift of levels depends on the structure that its search ended in, which all the methods share. In 76 such layers a second search moved it by a mean 22% (0.24 eV) in r²SCAN+rVV10, and by up to 2 eV, with a change of sign. It moved 78 plain overlayers' shifts by a mean 4%, and seven of those by 0.05 to 0.5 eV.", "lowest_structure_in_r²SCAN+rVV10": "Back bonds broken in the cell: 7. Added atoms that lie beneath a neighbour: 2. Atoms other than H, N, O, S and halogens that lie over 1.2 Å from the starting places that they best match: 1 Al (up to 6.1 Å; 1 lifted by over 1.5 Å, and at most 2.9).", "reaction_energies_eV (negative is downhill)": [{"reaction": "1/2 F₂(g) → F(surface)", "mean_from_the_starting_surface": {"r²SCAN+rVV10": -4.72, "RPBE": -4.27, "rev-vdW-DF2": -4.51}, "methods_on_its_sign": "they agree", "mean_from_2_to_4_in_the_cell": {"r²SCAN+rVV10": -4.91, "RPBE": -4.41, "rev-vdW-DF2": -4.7}}, {"reaction": "F(g) → F(surface)", "mean_from_the_starting_surface": {"r²SCAN+rVV10": -5.59, "RPBE": -5.25, "rev-vdW-DF2": -5.69}, "methods_on_its_sign": "they agree"}, {"reaction": "HF(g) → F(surface) + 1/2 H₂(g)", "mean_from_the_starting_surface": {"r²SCAN+rVV10": -1.91, "RPBE": -1.57, "rev-vdW-DF2": -1.8}, "methods_on_its_sign": "they agree"}], "taking_off_an_atom": {"about": "The energy to take one atom of the surface into the gas, alone or with ligands from within 5 Å. PET-MAD-S ranked up to 12 unlike atoms that have enough within that reach, mostly with only their own and the nearest others, and DFT relaxed what the easiest of those left behind. That had no further search, so each value is an upper bound on its reaction's energy in this cell. A lone atom was taken from a modified site. Bonds and moves are net changes, since a like atom can drop into the hole. Only these products were tried.", "from_this_surface": [{"leaves_as": "AlF₂(g)", "its_unpaired_electrons_in_r²SCAN+rVV10": 1, "energy_eV": {"r²SCAN+rVV10": 3.5, "RPBE": 2.7, "rev-vdW-DF2": 3.16}, "methods_on_the_sign": "they agree", "bonds_cut": {"Al–F": 2}, "net_bonds_gained_by_the_rest": {"Al–Al": -2, "Al–F": 1}, "its_ligands": "It had 2 of its 2 ligands already.", "atoms_tried": 4, "largest_move_of_the_rest_Å": 2.76}, {"leaves_as": "AlF(g)", "its_unpaired_electrons_in_r²SCAN+rVV10": 0, "energy_eV": {"r²SCAN+rVV10": 2.64, "RPBE": 1.92, "rev-vdW-DF2": 2.14}, "methods_on_the_sign": "they agree", "bonds_cut": {"Al–Al": 6, "Al–F": 1}, "net_bonds_gained_by_the_rest": {"Al–Al": 2}, "its_ligands": "It had none of its 1 ligand, and took 1 from other atoms.", "atoms_tried": 6, "largest_move_of_the_rest_Å": 1.94}, {"leaves_as": "AlF₃(g)", "its_unpaired_electrons_in_r²SCAN+rVV10": 0, "energy_eV": {"r²SCAN+rVV10": 2.3, "RPBE": 1.45, "rev-vdW-DF2": 1.99}, "methods_on_the_sign": "they agree", "bonds_cut": {"Al–F": 2}, "its_ligands": "It had 3 of its 3 ligands already.", "atoms_tried": 2, "largest_move_of_the_rest_Å": 0.17}], "from_the_starting_surface": [{"leaves_as": "Al(g)", "its_unpaired_electrons_in_r²SCAN+rVV10": 1, "energy_eV": {"r²SCAN+rVV10": 3.92, "RPBE": 3.27, "rev-vdW-DF2": 3.48}, "methods_on_the_sign": "they agree", "bonds_cut": {"Al–Al": 7}, "atoms_tried": 3, "largest_move_of_the_rest_Å": 0.09}]}, "the_modified_layer": {"about": "All in r²SCAN+rVV10, as means over each group. For the surface's own atoms, two numbers are the values before and after the modification. Bonds are judged by distance. A back bond joins two of the starting surface's atoms, other than H and terminal groups, and counts as broken once it's 25% longer or another atom has gone into it. ICOHP (more negative for a stronger covalent bond, and not a bond energy) and the bond order ICOBI come from our DFT code's own, still provisional projection, and compare only between bonds of the same elements. Bader's charges are left out where their basins are in doubt. Löwdin's depend on the projection, and show only trends.", "added_atoms": [{"atoms": "2 F, bonded to 2 Al, with at least one of those over 0.6 Å above it", "height_over_those_Å": 0.41, "Bader_charge_e": -0.96, "Löwdin_charge_e": -0.47, "F–Al": {"length_Å": 1.806, "range_Å": [1.75, 1.86], "ICOHP_eV": -4.83, "ICOBI": 0.37}}, {"atoms": "2 F, bonded to 1 Al", "height_over_those_Å": 0.68, "Bader_charge_e": -0.88, "Löwdin_charge_e": -0.54, "F–Al": {"length_Å": 1.637, "ICOHP_eV": -7.48, "ICOBI": 0.65}}], "lowest_and_highest_added_atom_over_the_starting_top_Å": [1.87, 4.3], "mean_distance_to_the_nearest_like_added_atom_Å": {"F": 2.69}, "the_surface's_atoms": [{"atoms": "2 Al, bonded to 1 F of the added atoms", "rise_Å": 0.03, "Bader_charge_e": [-0.07, 0.4], "change_of_Löwdin_charge_e": 0.31, "back_bonds_an_atom": {"before": 7.0, "kept": 7.0}, "kept_back_bonds": {"to": "Al", "length_Å": [2.789, 2.811], "ICOHP_eV": [-2.21, -2.16], "ICOBI": [0.37, 0.33]}}, {"atoms": "1 lifted Al, bonded to 4 F of the added atoms", "rise_Å": 2.89, "Bader_charge_e": [-0.07, 2.62], "change_of_Löwdin_charge_e": 1.61, "back_bonds_an_atom": {"before": 7.0, "kept": 0.0, "broken": 7.0}}], "broken_back_bonds_in_the_cell": 7}, "levels_eV": {"work_function_before_and_after": {"r²SCAN+rVV10": [4.18, 4.95], "RPBE": [4.03, 4.8], "rev-vdW-DF2": [4.26, 5.04]}, "its_change": {"r²SCAN+rVV10": 0.78, "RPBE": 0.78, "rev-vdW-DF2": 0.78}}, "other_structures": {"others_that_r²SCAN+rVV10_relaxed_to_within_0.01_to_0.2_eV_a_cell": 6, "some_with_other_sites_or_bonds (which needn't be the next lowest)": [{"r²SCAN+rVV10_energy_above_this_one_eV_a_cell": 0.01, "added_atoms": "2 F bonded to 2 Al, with at least one of those over 0.6 Å above it; 1 F bonded to 1 Al; 1 F bonded to 2 Al. Broken bonds of the surface's own: 7."}, {"r²SCAN+rVV10_energy_above_this_one_eV_a_cell": 0.4, "added_atoms": "4 F bonded to 2 Al. Broken bonds of the surface's own: 0."}]}, "structure": {"about": "Relaxed in r²SCAN+rVV10, in Cartesian Å, and without its 40 deepest atoms.", "cell": [[11.281, 0.0, 0.0], [0.0, 7.977, 0.0], [0.0, 0.0, 29.0]], "added": ["F 7.04 4.16 16.11", "F 7.02 1.69 14.66", "F 8.36 3.88 13.69", "F 5.73 3.90 13.68"], "others": ["Al 7.04 3.33 14.70", "Al 8.56 3.99 11.84", "Al 5.54 3.99 11.83", "Al 8.37 0.01 11.82", "Al 2.90 0.00 11.80", "Al 2.77 3.99 11.76", "Al 5.63 0.00 11.76", "Al 0.04 3.99 11.76", "Al 9.88 6.04 10.57", "Al 9.88 1.94 10.56", "Al 7.04 5.92 10.53", "Al 1.40 6.05 10.52", "Al 1.40 1.93 10.52", "Al 7.04 2.06 10.52", "Al 4.23 5.97 10.45", "Al 4.23 2.01 10.45", "Al 11.27 7.98 9.08", "Al 8.44 7.97 9.04", "Al 8.50 3.99 9.04", "Al 2.79 3.99 9.02", "Al 11.28 3.99 9.01", "Al 5.65 7.98 9.00", "Al 2.83 0.00 9.00", "Al 5.63 3.99 9.00"]}, "run_times": ["r²SCAN+rVV10 relaxation of the starting surface in our DFT code, with other functionals' single points (64 atoms): 290 s on 16 vCPUs (AMD EPYC).", "r²SCAN+rVV10 relaxations of a gas in our DFT code, with other functionals' single points, 8 runs (1 to 4 atoms): 29 to 2,262 s each on 8 vCPUs (AMD EPYC, AMD EPYC 9755, Intel Xeon).", "relaxations with the treatment undone, on the learned potential PET-MAD-S (1.6): 48 s on 32 vCPUs (Intel Xeon).", "r²SCAN+rVV10 relaxations of the surfaces that products leave behind, in our DFT code, with other functionals' single points, 3 runs (63 to 65 atoms): 539 to 764 s each on 32 vCPUs (AMD EPYC, AMD EPYC 9755).", "basin hopping on the learned potentials PET-MAD-XS and PET-MAD-S (1.6), 2 runs (68 atoms): 529 to 833 s each on 16 vCPUs (AMD EPYC, Intel Xeon).", "random changes to structures, with no calculation: 5 s on 4 vCPUs (AMD EPYC).", "relaxations with a learned potential, and not DFT, 3 runs (68 atoms): 1 to 24 s each on one shared H100.", "r²SCAN+rVV10 relaxations of a coverage's candidates in our DFT code, with other functionals' single points (68 atoms): 1,119 s on 32 vCPUs (AMD EPYC)."]}